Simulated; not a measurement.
{"material": "amorphous Sb₂₆Ge₂₀Se₅₄", "nominal_atomic_percent": {"Ge": 20.0, "Sb": 26.0, "Se": 54.0}, "how_its_cells_were_made": "A learned potential (a NEP) cooled 6 melts of about 100 atoms (starting temperature 1200 K) at 0.7 K/ps, under 0.3 GPa, and another, PET-MAD, annealed them. VASP, in r²SCAN+rVV10 without spin, then relaxed each glass's atoms and volume at 0 K. The melts were cooled under a load, which was chosen to bring six trial glasses near their measured densities. So fast a quench leaves more disorder than a real glass has, and the composition may really crystallise or unmix.", "cell": "Number 2 of 6. One cell's values scatter about the glass's.", "atoms_in_the_cell": {"Ge": 20, "Sb": 26, "Se": 54}, "structure": {"method": "A learned potential's quench, last relaxed in r²SCAN+rVV10 by our DFT code.", "cubic_cell_side_angstrom": 14.397, "positions_angstrom": {"Ge": [[5.67, 5.5, 11.42], [5.43, 2.28, 4.43], [10.72, 8.49, 3.94], [11.24, 4.98, 9.67], [6.48, 11.86, 6.51], [14.13, 11.49, 8.81], [7.6, 4.66, 12.88], [13.79, 11.37, 0.67], [1.21, 11.41, 12.14], [4.32, 9.28, 4.82], [6.82, 9.08, 3.74], [7.11, 12.14, 10.83], [3.33, 5.82, 5.0], [4.46, 2.73, 13.35], [14.16, 6.01, 13.79], [8.45, 14.21, 11.05], [3.12, 8.1, 12.97], [5.92, 7.4, 0.83], [5.52, 4.31, 7.39], [14.25, 4.09, 2.7]], "Sb": [[12.1, 8.59, 11.97], [11.96, 0.39, 12.8], [12.56, 8.03, 7.8], [8.4, 10.04, 9.58], [10.8, 2.04, 7.37], [9.68, 7.57, 8.23], [3.81, 12.14, 6.94], [9.02, 11.63, 14.18], [8.87, 0.3, 4.37], [14.28, 14.34, 6.71], [5.21, 8.21, 11.37], [14.18, 14.0, 0.7], [12.4, 1.19, 3.75], [4.83, 0.79, 10.32], [4.95, 13.18, 3.15], [9.26, 0.09, 13.59], [12.76, 11.39, 4.41], [3.7, 3.98, 3.07], [1.77, 4.99, 7.04], [4.95, 7.75, 8.51], [9.96, 12.03, 8.15], [9.0, 6.12, 2.22], [11.56, 3.26, 13.23], [2.86, 10.53, 14.11], [2.6, 14.1, 14.35], [13.65, 6.61, 5.42]], "Se": [[7.25, 1.66, 10.04], [10.45, 10.37, 5.34], [10.91, 2.87, 10.7], [7.2, 9.7, 7.16], [13.15, 2.47, 1.39], [7.01, 11.85, 4.08], [12.1, 10.52, 9.48], [2.64, 6.54, 8.92], [1.5, 10.41, 10.02], [0.97, 5.76, 1.46], [5.23, 0.51, 12.88], [3.53, 3.07, 7.47], [3.81, 3.96, 11.42], [1.06, 7.2, 12.16], [0.99, 9.71, 1.26], [13.94, 4.02, 12.52], [0.38, 11.21, 6.59], [9.57, 8.61, 1.85], [9.9, 6.71, 10.69], [1.48, 3.0, 4.09], [6.95, 1.33, 2.81], [10.5, 0.02, 2.36], [7.82, 6.99, 13.87], [1.55, 13.79, 11.96], [6.66, 11.51, 13.11], [0.02, 13.77, 3.27], [13.33, 6.17, 9.46], [2.42, 2.28, 0.12], [6.97, 2.93, 6.14], [3.87, 6.47, 0.16], [6.79, 5.14, 9.21], [3.38, 9.53, 7.18], [6.16, 3.68, 0.25], [9.77, 9.85, 12.32], [6.44, 6.32, 2.89], [2.6, 7.84, 3.95], [13.34, 2.42, 7.06], [11.89, 13.6, 5.89], [13.24, 11.14, 12.71], [9.63, 6.61, 4.82], [3.19, 11.49, 4.34], [7.73, 13.54, 7.53], [10.53, 13.85, 9.92], [12.13, 7.17, 14.23], [4.88, 12.54, 10.0], [10.33, 4.65, 7.51], [13.99, 13.83, 9.23], [5.46, 6.27, 5.98], [10.04, 2.59, 4.86], [12.45, 4.8, 4.04], [13.11, 8.39, 3.6], [4.15, 0.32, 5.08], [5.75, 9.65, 1.56], [11.77, 11.09, 1.79]]}}, "density": {"method": "The volume that VASP's r²SCAN+rVV10 gave after the learned potential's quench.", "known_error": "It was about 4% under the measured density in 32 chalcogenide glasses and films.", "g_per_cm3": 4.94}, "thermal_conductivity": {"method": "Calculated by the harmonic theory of Allen and Feldman, in r²SCAN+rVV10 without spin, by our plane-wave PAW DFT code. That relaxed the cell's atoms again at its volume, to 0.003 eV/Å, and found its force constants by perturbation theory, at 300 eV and Γ. They were interpolated to 4×4×4 wavevectors. The long-ranged forces of the Born charges are left out in this cell, where the filled and empty levels at that k-point, which may be a defect's, lie within 0.5 eV, and the levels there are smeared by 0.05 eV. A mode's diffusivity sums its couplings to the others by the heat flux, and we gave that sum's delta function a Gaussian's standard deviation of 0.37 meV, which is four spacings of the lower half of the modes. The modes have Bose–Einstein statistics, and the structure is frozen at every temperature. Anharmonicity, the long free paths of sound waves, any electrons' heat and a film's interfaces are left out.", "known_error": "It usually reads low, and it failed its check on changes. For about 35 chalcogenide glasses and films at room temperature, it gave a median of about 0.75 of the measured value, and 0.6 to 1.15 for eight in ten. Most bulk selenides read about 0.7, as did Ge₂Sb₂Te₅, the best-measured film, while one laboratory's films and two Te-rich glasses mostly read high. It followed the changes among bulk Ge–Ga–Se glasses, but among like tellurides it did worse than assuming none. Other temperatures are unchecked, and many such glasses soften or crystallise below 600 K.", "at_300_k_w_per_m_k": 0.154, "along_x_y_and_z_at_300_k_w_per_m_k": [0.121, 0.183, 0.157], "by_temperature_w_per_m_k": {"100 K": 0.141, "150 K": 0.148, "200 K": 0.151, "250 K": 0.153, "300 K": 0.154, "400 K": 0.155, "500 K": 0.155, "600 K": 0.155}}, "run_times": ["r²SCAN+rVV10 relaxation, perturbation theory and Allen–Feldman sums in our DFT code (100 atoms): 964 s on 16 vCPUs (AMD EPYC)."]}